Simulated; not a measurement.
{"formula": "Sr3Au3Sn8", "space_group": "C2/m", "property": "Mössbauer parameters", "of": {"nucleus": "119Sn"}, "method": {"name": "r²SCAN", "program": "dft", "known_error": "In our tests its isomer shifts missed 27 measured ones by 0.12 mm/s on average, and its splittings were typically a quarter off, and too large for tin(II)."}, "notes": ["The parameters are for atoms at rest. Velocities are for the γ ray of 23.87 keV. The splitting has the sign of eQVzz, for the excited level's tabulated quadrupole moment Q of −132 mb (Stone, IAEA, INDC(NDS)-0833, 2021). A site's number counts its element's sites in the structure's order.", "The isomer shift is against CaSnO₃ or SnO₂, from the density at the nucleus by a straight line that is fitted to the measured shifts of 27 sites. How well it ranks similar crystals hasn't been tested.", "Spin–orbit coupling is left out, which can move the gradients at and beside Au and Sn. In our tests it moved some heavy elements' by next to nothing, and Bi's in Bi₂Se₃ by over half.", "The remaining notes are on the crystal's structure and ground state.", "r²SCAN puts grey tin, the reference for Sn, about 0.1 eV per atom too far below white tin, the metal (against the real difference in Mehl et al., arXiv:2010.07168). So a metal's formation energy can be about 0.1 eV too high for each Sn atom, as our fit to measured intermetallics also finds, with a wide scatter. That changes its energy above the hull only where elemental Sn is a competing phase."], "structure": {"cell": {"a": 16.963, "b": 5.103, "c": 10.509, "beta": 124.39}, "sites": [["Sr", "2a", 0, 0, 0], ["Sr", "4i", 0.2996, 0, 0.3184], ["Au", "2c", 0, 0, 0.5], ["Au", "4i", 0.3412, 0, 0.6834], ["Sn", "4i", 0.1411, 0, 0.4262], ["Sn", "4i", 0.1478, 0, 0.8747], ["Sn", "4i", 0.3437, 0, 0.9482], ["Sn", "4i", 0.4894, 0, 0.303]], "relaxed_in": "r²SCAN", "starting_structure": "a calculated one from the Alexandria database"}, "values": {"sites": {"Sn1": {"isomer_shift_mm_per_s": 2.22, "quadrupole_splitting_mm_per_s": 0.91, "Vzz_1e21_V_per_m2": -10.9, "asymmetry": 0.12, "Vzz_axis": "along c"}, "Sn2": {"isomer_shift_mm_per_s": 2.57, "quadrupole_splitting_mm_per_s": 0.89, "Vzz_1e21_V_per_m2": -10.5, "asymmetry": 0.37, "Vzz_axis": "at 38° to its shortest bond (to Sn)"}, "Sn3": {"isomer_shift_mm_per_s": 2.16, "quadrupole_splitting_mm_per_s": 0.28, "Vzz_1e21_V_per_m2": -3.29, "asymmetry": 0.29, "Vzz_axis": "at 45° to its shortest bond (to Au)"}, "Sn4": {"isomer_shift_mm_per_s": 2.69, "quadrupole_splitting_mm_per_s": 1.31, "Vzz_1e21_V_per_m2": -15.1, "asymmetry": 0.56, "Vzz_axis": "towards a neighbouring Au"}}, "mean_isomer_shift_mm_per_s": 2.41}, "ground_state": {"method": "r²SCAN", "program": "dft", "energy_above_hull_meV_per_atom": 101, "magnetic_order": "none"}, "notes_on_the_results": {"notes": ["By Löwdin's projections, Sn1's valence shell holds 1.51 s and 2.85 p electrons, of which the p orbital along the axis of Vzz holds 1.07 electrons, and the two across it 0.89 each on average; Sn2's valence shell holds 1.53 s and 2.51 p electrons, of which the p orbital along the axis of Vzz holds 0.92 electrons, and the two across it 0.80 each on average; Sn4's valence shell holds 1.59 s and 2.53 p electrons, of which the p orbital along the axis of Vzz holds 0.99 electrons, and the two across it 0.77 each on average. These counts move charge from anions to cations, so they compare only between sites with like neighbours, and to about 0.03 electron. In our tests such counts followed large changes of a gradient, but not always those of about 10%. In a few test crystals an s electron was worth about +3.6 mm/s of shift, and a p electron −0.4."]}, "run_times": {"this_property": ["r²SCAN single point with electric field gradients, 2 runs (14 atoms): 11 s (240 k-points) and 43 s (540 k-points) on 16 vCPUs.", "r²SCAN single point (14 atoms, 240 k-points): 43 s on 16 vCPUs (Intel Xeon).", "Together these used 26 vCPU-minutes."]}}